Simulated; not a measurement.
{"material": "amorphous As₅₀Sb₁₀Sn₁₀Te₃₀", "nominal_atomic_percent": {"As": 50.0, "Sb": 10.0, "Sn": 10.0, "Te": 30.0}, "how_its_cells_were_made": "A learned potential (a NEP) cooled 6 melts of about 100 atoms (starting temperature 1200 K) at 0.7 K/ps, under 0.3 GPa, and another, PET-MAD, annealed them. VASP, in r²SCAN+rVV10 without spin, then relaxed each glass's atoms and volume at 0 K. The melts were cooled under a load, which was chosen to bring six trial glasses near their measured densities. So fast a quench leaves more disorder than a real glass has, and the composition may really crystallise or unmix.", "cells": 6, "density": {"method": "The volume that VASP's r²SCAN+rVV10 gave after the learned potential's quench.", "known_error": "It was about 4% under the measured density in 32 chalcogenide glasses and films.", "g_per_cm3": 5.53}, "thermal_conductivity": {"method": "Calculated by the harmonic theory of Allen and Feldman, in r²SCAN+rVV10 without spin, by our plane-wave PAW DFT code. That relaxed each cell's atoms again at its volume, to 0.003 eV/Å, and found its force constants by perturbation theory, at 300 eV and Γ. They were interpolated to 4×4×4 wavevectors. The long-ranged forces of the Born charges are left out in every cell, and the levels there are smeared by 0.05 eV. A mode's diffusivity sums its couplings to the others by the heat flux, and we gave that sum's delta function a Gaussian's standard deviation of 0.34 to 0.36 meV, which is four spacings of the lower half of the modes. The modes have Bose–Einstein statistics, and the structure is frozen at every temperature. Anharmonicity, the long free paths of sound waves, any electrons' heat and a film's interfaces are left out.", "known_error": "It usually reads low, and it failed its check on changes. For about 35 chalcogenide glasses and films at room temperature, it gave a median of about 0.75 of the measured value, and 0.6 to 1.15 for eight in ten. Most bulk selenides read about 0.7, as did Ge₂Sb₂Te₅, the best-measured film, while one laboratory's films and two Te-rich glasses mostly read high. It followed the changes among bulk Ge–Ga–Se glasses, but among like tellurides it did worse than assuming none. Other temperatures are unchecked, and many such glasses soften or crystallise below 600 K.", "numerical_tests": "In tests on about ten chalcogenide cells, another k-point moved the value at 300 K by up to 4%, and the recommended 500 eV by about 1% at most. Leaving out the Born charges' forces lowered it by 2 to 6%. VASP's force constants, with our own sum, gave 7% more in one cell. Twice the atoms moved GeSe₂'s by −1 ± 3%.", "cautions": ["Some of these results are doubtful; see the notes after them."], "at_300_k_w_per_m_k": 0.155, "its_standard_error_over_the_cells": 0.003, "by_cell_at_300_k_w_per_m_k": {"1": 0.156, "2": 0.161, "3": 0.16, "4": 0.145, "5": 0.159, "6": 0.147}, "thermal_diffusivity_at_300_k_mm2_per_s": 0.116, "by_temperature_w_per_m_k": {"100 K": 0.144, "150 K": 0.15, "200 K": 0.153, "250 K": 0.154, "300 K": 0.155, "400 K": 0.155, "500 K": 0.156, "600 K": 0.156}, "notes_on_the_results": {"cautions": ["In cell 6, some interpolated modes away from Γ are imaginary, and are left out.", "Cell 2: Its response to a field was very uneven, or off by over 10% by the program's estimate, so it was run again without the field."]}}, "minimum_thermal_conductivity": {"method": "Cahill and Pohl's formula, for comparison, with the speeds of sound from Voigt's averages of VASP's r²SCAN+rVV10 elastic constants. For those a learned potential proposed how the ions follow a strain.", "known_error": "It reads high. For about 35 chalcogenides, the value at 300 K was a median 1.3 times the measured one, and 1.1 to 2.1 for eight in ten. Such cells' Young's moduli average about 14% under the measured ones, so the speeds are probably a little low.", "longitudinal_and_transverse_speeds_km_per_s": [2.5, 1.38], "at_300_k_w_per_m_k": 0.3, "at_high_temperature_w_per_m_k": 0.3}, "thermodynamics": {"method": "Our harmonic sums over the same r²SCAN+rVV10 modes of our DFT code, at constant volume.", "known_error": "They weren't checked against measurements. They leave out anharmonicity, expansion, the glass transition and the configurational entropy.", "heat_capacity_j_per_g_k": {"100 K": 0.191, "150 K": 0.219, "200 K": 0.231, "250 K": 0.238, "300 K": 0.241, "400 K": 0.245, "500 K": 0.247, "600 K": 0.248}, "vibrational_entropy_at_300_k_j_per_k_and_mole_of_atoms": 44.6, "zero_point_energy_mev_per_atom": 22.2}, "vibrations": {"method": "Our sums over the same harmonic r²SCAN+rVV10 modes and Allen–Feldman diffusivities of our DFT code, with the cells pooled. A participation ratio is 1 where all atoms share a mode's energy equally.", "known_error": "They weren't checked against measurements. In four cells of various glasses, VASP's wavenumbers agreed within about 5 cm⁻¹ (root mean square). So small a cell describes the lowest band poorly, and overstates a localised mode's participation ratio.", "columns": ["per cent of the modes", "their mean diffusivity in mm²/s", "per cent of the conductivity at 300 K", "their mean participation ratio at Γ"], "by_wavenumber_per_cm": {"0 to 20": [2.5, 0.491, 11.1, 0.32], "20 to 40": [9.8, 0.3, 26.4, 0.43], "40 to 60": [12.8, 0.212, 24.0, 0.46], "60 to 80": [12.7, 0.155, 17.3, 0.45], "80 to 100": [9.9, 0.103, 9.0, 0.38], "100 to 120": [8.1, 0.062, 4.4, 0.29], "120 to 140": [6.5, 0.04, 2.2, 0.18], "140 to 160": [5.9, 0.024, 1.2, 0.13], "160 to 180": [5.7, 0.022, 1.1, 0.1], "180 to 200": [7.6, 0.02, 1.3, 0.12], "200 to 220": [7.2, 0.016, 1.0, 0.13], "220 to 240": [7.1, 0.014, 0.8, 0.12], "240 to 260": [3.8, 0.008, 0.2, 0.08], "260 to 280": [0.3, 0.0, 0.0, 0.03]}}, "run_times": ["r²SCAN+rVV10 relaxation, perturbation theory and Allen–Feldman sums in our DFT code, 6 runs (100 atoms): 895 to 1,041 s each on 16 vCPUs (AMD EPYC).", "r²SCAN+rVV10 relaxation, perturbation theory with a field and Allen–Feldman sums in our DFT code (100 atoms): 1,038 s on 16 vCPUs (AMD EPYC)."]}